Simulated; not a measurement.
{"series": "Exchange of hydroxide, oxide or water for HF, to give Hf(IV) with 3 × fluoride, at a net charge of q", "what_changes": "the net charge q, by protons", "about": "These values are gathered from the members' own records, and the series may have further members that aren't given here. A pair of members is compared in the methods that have both. The methods disagree on it if two put it in opposite orders, each by more than any stated margin, and it's otherwise too close to tell if one is within that margin. Signs are counted likewise. A percentage is null where the mean size is within the margin. Agreement between methods doesn't show that they're right.", "quantities": [{"quantity": "log₁₀ K of exchange, with 12 outer waters", "methods_and_checks": ["Single points in def2-TZVPD and SMD water, with any CCSD(T) in a local approximation (DLPNO) and near its basis limit, on B3LYP-D4's structures and vibrations of the lowest forms that a learned potential proposed, at 25 °C. Any CCSD(T) has ωB97M-V's outer waters. All methods share their arrangements, which scatter by about 6 kJ/mol a solute, so small differences between members may be chance. We found too few measured constants of this sort to check it. As a rough guide, this is the check of our binding constants. Against 553 binding constants that were measured, or follow from measured constants, ωB97M-V's values with 12 outer waters were 2.5 powers of ten off on average (50% of their mean size), with a mean error of +1.8."], "members": [{"member": "q = 0", "note": "[HfF₂(OH)₂(H₂O)₂] + HF ⇌ [HfF₃(OH)(H₂O)₂] + H₂O.", "ωB97M-V": 10.1, "PBE0-D3(BJ)": 9.3, "r²SCAN-D4": 8.7, "CCSD(T)": 10.3}, {"member": "q = −2", "note": "[HfF₂(OH)₄]²⁻ + HF ⇌ [HfF₃(OH)₃]²⁻ + H₂O.", "ωB97M-V": 8.8, "PBE0-D3(BJ)": 8.3, "r²SCAN-D4": 7.6, "CCSD(T)": 8.7}], "agreement": {"margin": 0.5, "all methods": {"on_each_member's_sign": {"agree": 2, "disagree": 0}, "on_each_pair's_order": {"agree": 1, "disagree": 0}}, "PBE0-D3(BJ) against ωB97M-V": {"on_each_member's_sign": {"agree": 2, "disagree": 0}, "on_each_pair's_order": {"agree": 1, "disagree": 0}, "mean_difference": -0.65, "mean_absolute_difference_as_percent_of_the_mean_size": 6.9, "mean_absolute_difference_in_changes_between_members_as_percent_of_their_mean_size": 23.1}, "r²SCAN-D4 against ωB97M-V": {"on_each_member's_sign": {"agree": 2, "disagree": 0}, "on_each_pair's_order": {"agree": 1, "disagree": 0}, "mean_difference": -1.3, "mean_absolute_difference_as_percent_of_the_mean_size": 13.8, "mean_absolute_difference_in_changes_between_members_as_percent_of_their_mean_size": 15.4}, "CCSD(T) against ωB97M-V": {"on_each_member's_sign": {"agree": 2, "disagree": 0}, "on_each_pair's_order": {"agree": 1, "disagree": 0}, "mean_difference": 0.05, "mean_absolute_difference_as_percent_of_the_mean_size": 1.6, "mean_absolute_difference_in_changes_between_members_as_percent_of_their_mean_size": 23.1}}}, {"quantity": "log₁₀ K of exchange, with no outer waters", "methods_and_checks": ["Single points in def2-TZVPD and SMD water, with any CCSD(T) in a local approximation (DLPNO) and near its basis limit, on B3LYP-D4's structures and vibrations of the lowest forms that a learned potential proposed, at 25 °C. Each species' form was chosen by ωB97M-V, allowing for outer waters, and so needn't be its lowest without them, or in another method. We found too few measured constants of this sort to check it. As a rough guide, this is the check of our binding constants. Against 553 binding constants that were measured, or follow from measured constants, ωB97M-V's values with no outer waters were 9.3 powers of ten off on average (185% of their mean size), with a mean error of +9.3."], "members": [{"member": "q = 0", "note": "[HfF₂(OH)₂(H₂O)₂] + HF ⇌ [HfF₃(OH)(H₂O)₂] + H₂O.", "ωB97M-V": 10.0, "PBE0-D3(BJ)": 9.9, "r²SCAN-D4": 10.4, "LC-ωPBE-D3(BJ)": 10.6, "CCSD(T)": 10.2}, {"member": "q = −2", "note": "[HfF₂(OH)₄]²⁻ + HF ⇌ [HfF₃(OH)₃]²⁻ + H₂O.", "ωB97M-V": 12.2, "PBE0-D3(BJ)": 12.2, "r²SCAN-D4": 12.5, "LC-ωPBE-D3(BJ)": 12.7, "CCSD(T)": 12.1}], "agreement": {"margin": 0.5, "all methods": {"on_each_member's_sign": {"agree": 2, "disagree": 0}, "on_each_pair's_order": {"agree": 1, "disagree": 0}}, "PBE0-D3(BJ) against ωB97M-V": {"on_each_member's_sign": {"agree": 2, "disagree": 0}, "on_each_pair's_order": {"agree": 1, "disagree": 0}, "mean_difference": -0.05, "mean_absolute_difference_as_percent_of_the_mean_size": 0.5, "mean_absolute_difference_in_changes_between_members_as_percent_of_their_mean_size": 4.5}, "r²SCAN-D4 against ωB97M-V": {"on_each_member's_sign": {"agree": 2, "disagree": 0}, "on_each_pair's_order": {"agree": 1, "disagree": 0}, "mean_difference": 0.35, "mean_absolute_difference_as_percent_of_the_mean_size": 3.2, "mean_absolute_difference_in_changes_between_members_as_percent_of_their_mean_size": 4.5}, "LC-ωPBE-D3(BJ) against ωB97M-V": {"on_each_member's_sign": {"agree": 2, "disagree": 0}, "on_each_pair's_order": {"agree": 1, "disagree": 0}, "mean_difference": 0.55, "mean_absolute_difference_as_percent_of_the_mean_size": 5.0, "mean_absolute_difference_in_changes_between_members_as_percent_of_their_mean_size": 4.5}, "CCSD(T) against ωB97M-V": {"on_each_member's_sign": {"agree": 2, "disagree": 0}, "on_each_pair's_order": {"agree": 1, "disagree": 0}, "mean_difference": 0.05, "mean_absolute_difference_as_percent_of_the_mean_size": 1.4, "mean_absolute_difference_in_changes_between_members_as_percent_of_their_mean_size": 13.6}}}, {"quantity": "the product's shortest bond from the centre to that ligand, in Å", "methods_and_checks": ["B3LYP-D4 in C-PCM water, with no outer waters. Each species' form was chosen by ωB97M-V, allowing for outer waters, and so needn't be its lowest without them, or in another method."], "members": [{"member": "q = 0", "note": "In [HfF₃(OH)(H₂O)₂].", "B3LYP-D4": 1.98}, {"member": "q = −2", "note": "In [HfF₃(OH)₃]²⁻.", "B3LYP-D4": 2.062}]}]}